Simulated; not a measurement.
{"step": "MoF6* + SiH3* → MoF5* + SiH3F*", "face": "Mo(321)", "about": "Part of a network of reactions for the thermal atomic layer deposition of Mo on itself. The slab was cut from the crystal at rev-vdW-DF2's lattice (a = 3.149 Å), and is 8.2 Å thick, with its lowest 45% of atoms held. It has narrow (110) terraces, between close-packed steps. In rev-vdW-DF2's tests of this slab with Cl, CO and an adatom, a finer k-mesh than the energies' moved an energy of adsorption by up to 0.02 eV (0.9%), a wider cell (where the site was the same) by 0.010 eV (0.5%), and more held layers by 0.007 eV (0.4%), where the percentages are of those energies' mean size.", "method": "Plane-wave PAW DFT in our DFT code. rev-vdW-DF2 made the structures and vibrations, from starts that learned potentials proposed, and r²SCAN+rVV10, optB88-vdW and RPBE are single points on those structures. optB88-vdW is close kin to rev-vdW-DF2, so their agreement shows little, and RPBE has no dispersion, so it binds large fragments too weakly. A star marks what is adsorbed. Each fragment is alone in its cell on a clean face, where a film that grows is crowded and rough. Energies are electronic, with no zero-point energy unless they say so. The slab is Mo66, with its lowest 30 atoms held, in a cell of 1.11 nm² by 25 Å, with a dipole correction. Its k-mesh is 2×2 shifted for structures and 3×3 for energies, which are extrapolated from a Gaussian smearing of 0.2 eV. Each energy had a search for lower electronic states. rev-vdW-DF2's also tested for a magnet, and the other methods have spin only where it found one. Wavenumbers are with the slab held still, so by the reduced mass the stretch of a bond to one of its atoms is too low, by up to about half where that atom is much the lighter. Reactants and products are each at their lowest found, and apart, from runs that aren't among those timed here. For a metal complex that any cycle doses, a whole silane, H2, O2, O3 and N2O, that is only among the forms in which it lands from the gas. Atoms count as bonded within 1.22 times the sum of their covalent radii plus 0.1 Å, and hollows of different stacking aren't told apart.", "search": "The learned potential PET-MAD began 36 scans and 80 guesses with the bonds half made, and refined the lowest. Another learned potential climbed from 32 copies of the lowest tops. DFT tried 1 of the lowest paths, and a lower one may exist. Moves between sites and conformers are taken to be faster than the step. One calculator jumped between all these structures, which is the likely cause of any warning on its trajectory's energy.", "known_errors": ["Against 15 barriers of small molecules on Ru, Rh, Ir and NiAl, derived from measurements (three are those of functionals that match molecular beams, one of them RPBE), the mean absolute error was 0.41 eV (46% of the mean size) in rev-vdW-DF2, 0.50 (55%) in r²SCAN+rVV10, 0.35 (39%) in optB88-vdW and 0.16 (18%) in RPBE. On average rev-vdW-DF2 put the 7 from the gas 0.56 eV (77%) too low, the 5 splittings on the surface 0.29 eV (31%) too low and the 3 recombinations 0.28 eV (22%) too high. In rev-vdW-DF2, 29 differences between them of over 0.2 eV (0.87 on average) were 58% off, and 86% had the right sign. So rev-vdW-DF2 missed our pass mark (0.2 eV and 25%, with differences under 50% off and 85% right in sign). RPBE met it. Trends between faces are barely tested. No measured case had a halogen, a precursor or a large ligand, or was on Mo or a silicide.", "In all 26 whole reactions that were checked against tabulated enthalpies (of metal halides, carbonyls and RuO₄), all four methods put the way from the gaseous precursor to the film too far uphill, by a mean 1.6 to 1.9 eV a molecule (47% to 57% of the mean size). Their spread doesn't show this error, and how it's shared among the steps is unknown.", "A random 162 steps were searched again on PET-MAD alone, about three times as hard and from another seed. In rev-vdW-DF2 its top was over 0.1 eV lower (about 14% of a typical barrier) in 24, and that much higher in 11. Only 10 of the lower ones were converged saddles that lead to the products, and those were at most 0.5 eV lower.", "As a test of the program alone, VASP made r²SCAN+rVV10 single points on the same structures for 1099 steps of smaller fragments without spin. Its barriers differed from our DFT code's by a mean 0.004 eV (0.6% of their mean size), and by at most 0.03."], "outcome": "On the lowest proposed path DFT couldn't converge this step's saddle, so the barrier is only an estimate, which may be too high or too low. The top is no stationary point: DFT relaxed it with its reacting coordinates held where PET-MAD's path was highest, and with springs on any other bond within the adsorbate that was about to part. ", "in_rev-vdW-DF2": {"apart": {"SiH3*": "Si to 6 Mo; H to 1 Mo (×2)", "MoF5*": "Mo to 6 Mo; F to 1 Mo (×4)", "SiH3F*": "Si to 3 Mo; H to 1 Mo (×3)"}, "at_the_top": {"bonds_to_the_slab_Å": {"Mo1–Mo(s)": [2.46, 2.73], "F2–Mo(s)": [2.35], "F5–Mo(s)": [2.11], "F6–Mo(s)": [2.03], "F7–Mo(s)": [2.12, 2.15], "Si8–Mo(s)": [2.57, 2.71, 2.76, 2.99, 3.01], "H9–Mo(s)": [1.85], "H11–Mo(s)": [1.85]}, "own_bonds_Å": {"Mo1–F2": 1.98, "Mo1–F3": 1.86, "Mo1–F4": 1.87, "Mo1–F5": 2.09, "Mo1–F7": 2.44, "Si8–H9": 1.73, "Si8–H10": 1.49, "Si8–H11": 1.73}, "bader_charge_e": -2.45, "bader_charges_e": {"Mo1": 1.82, "F2": -0.66, "F3": -0.58, "F4": -0.59, "F5": -0.67, "F6": -0.71, "F7": -0.69, "Si8": 1.27}, "work_function_eV": {"clean": 4.45, "with_it": 5.41}, "d_band_centre_of_the_bonded_atoms_when_clean_eV": -0.18, "largest_move_of_a_slab_atom_Å": 0.18, "structure_Å": "Mo1 0.00 0.00 2.32; F2 0.42 -1.93 2.23; F3 0.61 1.52 3.21; F4 -1.64 -0.53 3.04; F5 2.04 -0.21 1.92; F6 -2.96 -2.06 0.92; F7 -1.54 1.80 1.74; Si8 -1.93 -4.16 0.91; H9 -0.21 -4.25 1.01; H10 -2.11 -3.68 2.31; H11 -1.97 -5.77 1.52; Mo(s) -0.71 0.72 0.08; Mo(s) 1.27 -1.13 0.18; Mo(s) -1.75 -1.62 -0.65; Mo(s) -2.65 2.65 0.15; Mo(s) -2.69 -4.07 -1.54; Mo(s) 0.19 -3.50 -0.64; Mo(s) -4.72 -4.83 0.01; Mo(s) -2.59 -6.69 0.03"}}, "notes": ["MoF6* has no energy, as it relaxed to MoF4* + 2 F*."], "run_times": ["a search for a fragment's poses with the learned potential PET-MAD (73 atoms): 2,243 s on 16 vCPUs (Intel Xeon).", "a search for a step's saddles with the learned potential PET-MAD (77 atoms): 2,035 s on 16 vCPUs (AMD EPYC).", "rev-vdW-DF2 search for a saddle and its ends in our DFT code, with the learned potential PET-MAD choosing the steps (77 atoms): 849 s on 16 vCPUs (Intel Xeon).", "rev-vdW-DF2 relaxation of a slab in our DFT code (66 atoms): 29 s on 16 vCPUs (AMD EPYC).", "rev-vdW-DF2 single point on a slab in our DFT code, with a search for lower electronic states, 3 runs (66 to 77 atoms): 16 to 380 s each on 16 vCPUs (AMD EPYC).", "r²SCAN+rVV10 single point on a slab in our DFT code, with a search for lower electronic states, 2 runs (66 to 77 atoms): 117 to 357 s each on 16 vCPUs (AMD EPYC, Intel Xeon).", "optB88-vdW single point on a slab in our DFT code, with a search for lower electronic states, 2 runs (66 to 77 atoms): 36 to 123 s each on 16 vCPUs (AMD EPYC, Intel Xeon).", "RPBE single point on a slab in our DFT code, with a search for lower electronic states, 2 runs (66 to 77 atoms): 34 to 111 s each on 16 vCPUs (AMD EPYC, Intel Xeon).", "searches for saddles and their ends with a learned potential, and not DFT (77 atoms): 47 s on one shared H100.", "rev-vdW-DF2 force constants of an adsorbate by finite differences in our DFT code, 2 runs (77 atoms): 1,152 to 1,155 s each on 16 vCPUs (Intel Xeon)."]}